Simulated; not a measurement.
{"formula": "In6Ge2IrO8", "space_group": "Fm-3m", "property": "magnetic moments under pressure", "method": {"name": "r²SCAN, from cells of slightly less and more volume with the shape and atoms relaxed, at 0 K", "program": "dft", "known_error": "In our tests of r²SCAN on three strongly magnetic metals, the net moment's fall with pressure was within 12% of the measured one in two of them, but three times too small in YFe₂, and in 29 crystals whose d ln m/d ln V was 1 or more, another meta-GGA found no magnetic order in half, and typically differed by a factor of two in the rest."}, "notes": ["The values leave out spin–orbit coupling.", "The remaining notes are on the crystal's structure and ground state.", "Without a U, r²SCAN can turn an insulating oxide or halide with moments into a metal.", "r²SCAN can give a metal moments that are too large, or that the real one lacks, and can choose the wrong order."], "caution": "The crystal's structure or ground state is in some doubt; see the notes after the results.", "values": {"log_moment_slope_with_log_volume": null, "hydrostatic_bulk_modulus_GPa": 123}, "structure": {"cell": {"a": 10.122}, "sites": [["In", "24e", 0.2512, 0, 0], ["Ge", "8c", 0.25, 0.25, 0.25], ["Ir", "4a", 0, 0, 0], ["O", "32f", 0.3524, 0.3524, 0.3524]], "relaxed_in": "r²SCAN", "starting_structure": "a calculated one from the Alexandria database"}, "ground_state": {"method": "r²SCAN", "program": "dft", "energy_above_hull_meV_per_atom": 86, "magnetic_order": "ferromagnetic", "kind_of_order_is_decided_in_this_method": false}, "notes_on_the_results": {"notes": ["With 2% less and more volume (steps of 0.02 in ln V), and the shape and atoms relaxed, in the same magnetic order, the pressure changes by +2.58 and −2.33 GPa, which is a bulk modulus of 123 GPa.", "The moments are too weak for a slope, at 0.039 μB per atom. From the squeezed cell to the stretched one, the integral of the spin density's size is 0.040, 0.039 and 0.038 μB per atom.", "The remaining notes are on the crystal's structure and ground state.", "The magnetic order is undecided, since no order with opposed spins was tried."]}, "run_times": {"this_property": ["r²SCAN relaxation in a fixed cell, 3 runs (17 atoms, 7×7×7 k-mesh, spin-polarised): from 21 s (3 steps) to 28 s (4 steps) on 16 vCPUs (Intel Xeon), summing to 76 s."]}}